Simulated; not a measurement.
{"material": "Cd on diamond(111)", "family": "contacts to diamond", "design": {"semiconductor": "diamond", "face": "(111)", "contact": "Cd", "termination": null}, "name": "Cd on diamond(111)", "semiconductor": "diamond", "semiconductor_face": "(111)", "contact": "Cd", "contact_structure": "hcp", "contact_space_group": "P6_3/mmc", "spin": "none, so any magnetic order is left out", "terminating_element": null, "segregated_element": null, "method": "Periodic cells of alternating semiconductor and contact, each with two interfaces and its own orientation of the contact, which takes the strain. The learned potential PET-MAD chose each cell's endings and arrangement. Our DFT code then relaxed all but the semiconductor's middle in r²SCAN (PAW, 480 eV). A barrier joins r²SCAN's Fermi level to the bulk's HSE06 band edges through the electrostatic potential in that middle, with spin–orbit coupling in the valence edge. It and the interface energy are means of the cell's two interfaces. The interface energy is against the bulk semiconductor and the strained contact, whose strain energy is the learned potential's, at the chemical potentials given, which are in the middle of any range that is left free, and against the pure element for any added atoms. That with no reservoir has each cell at the potentials that favour it least, of those that the two crystals allow. A relaxation has settled once its forces are under 0.12 eV/Å and the next step promises under 0.03 eV, or once they are under 0.35 eV/Å and two steps have gained under 0.03 eV.", "check_against_measurements": {"summary": "This method failed its comparison with measurements on such contacts. Against published hole barriers of 38 contacts on bare or terminated diamond, it was 0.62 eV off (root mean square), and 0.31 eV too high on average. The difference between two contacts or terminations was 0.66 eV off, which ties with the 0.67 eV of predicting none. Compounds and interface energies are unchecked. That comparison came before terminated faces were made to keep their order, and a rerun of most of those cases was no better. The calculated gap is 5.30 eV, against a measured 5.47 (as quoted by Baumann and Nemanich, Journal of Applied Physics 83, 2072, 1998). So these values are this method's, and aren't known to be a real contact's.", "properties": {}}, "notes": ["with one cell, the barrier is that of the arrangement found, and another search could give a different one", "every interface is clean and at 0 K; the search lets the outer 3 to 4 Å of each crystal mix, which for a reactive metal can take up most or all of the contact, as that may be only 11 Å thick", "the search is short and can miss the lowest arrangement, and the barriers have no image lowering or band bending", "the k-mesh is shifted to leave out the zone's centre, so states at a band's very edge aren't sampled; a negative barrier means that the Fermi level lies in the band, and its size is rough", "VASP supplied the band edges' small steps from the k-mesh to the true extrema, and the spin–orbit shift"], "electron_barrier_eV": 3.94, "hole_barrier_eV": 1.36, "hse06_band_gap_eV": 5.3, "interface_energy_J_per_m2": 4.0, "interface_energy_with_no_reservoir_J_per_m2": 4.0, "values_are": "means over the cells", "cells_without_a_result": 0, "barrier_standard_error_eV": 0.14, "barrier_standard_error_is": "from the 0.14 eV by which such a contact's cells usually scatter", "chemical_potentials_against_the_elements_eV": {"C": 0.0, "Cd": 0.0}, "cells": [{"contact_face": "(0001)", "contact_strains_percent": [-2.0, -2.0], "area_angstrom2": 22.0, "formula": "C80Cd18", "electron_barrier_eV": 3.94, "hole_barrier_eV": 1.36, "interface_energy_J_per_m2": 4.0, "k_mesh": [6, 6, 1], "largest_force_eV_per_angstrom": 0.178, "relaxation_settled": true, "thickest_mixed_layer_angstrom": 0.0, "contact_atoms": 18, "contact_atoms_over_3.6_angstrom_from_the_semiconductors": 12, "structure_from_the_learned_potential": {"lattice_angstrom": [[5.035, 0.0, 0.0], [-2.518, 4.361, 0.0], [1.003, 1.807, 38.19]], "species": ["Cd", "Cd", "Cd", "C", "C", "C", "C", "C", "C", "C", "C", "C", "C", "C", "C", "C", "C", "C", "C", "C", "C", "C", "C", "C", "C", "C", "C", "C", "C", "C", "C", "C", "C", "C", "C", "C", "C", "C", "C", "C", "C", "C", "C", "C", "C", "C", "C", "C", "C", "C", "C", "C", "C", "C", "C", "C", "C", "C", "C", "C", "C", "C", "C", "C", "C", "C", "C", "C", "C", "C", "C", "C", "C", "C", "C", "C", "C", "C", "C", "C", "C", "C", "C", "Cd", "Cd", "Cd", "Cd", "Cd", "Cd", "Cd", "Cd", "Cd", "Cd", "Cd", "Cd", "Cd", "Cd", "Cd"], "cartesian_positions_angstrom": [[1.252, 2.881, -12.766], [3.77, 1.432, -12.748], [-1.258, 4.326, -12.658], [3.789, 2.172, -10.524], [1.268, 2.186, -10.525], [2.524, 0.0, -10.505], [0.015, -0.006, -10.507], [2.533, 2.898, -10.067], [3.789, 0.724, -10.071], [0.009, 2.904, -10.072], [1.269, 0.733, -10.061], [2.514, 2.902, -8.467], [3.775, 0.72, -8.471], [-0.002, 2.906, -8.474], [1.252, 0.724, -8.465], [-0.004, 1.453, -7.968], [2.514, 1.446, -7.968], [1.255, 3.631, -7.969], [-1.262, 3.629, -7.97], [-0.003, 1.45, -6.421], [-1.261, 3.63, -6.419], [1.255, 3.632, -6.418], [2.516, 1.448, -6.419], [3.776, 2.174, -5.902], [-0.003, 4.358, -5.906], [1.257, 2.177, -5.91], [2.515, 4.359, -5.911], [1.262, 2.183, -4.366], [-1.258, 2.18, -4.364], [5.036, 0.004, -4.367], [-0.002, 4.361, -4.364], [1.257, 0.731, -3.858], [0.0, 2.904, -3.858], [3.776, 0.726, -3.856], [2.521, 2.909, -3.86], [1.259, 0.727, -2.313], [0.0, 2.907, -2.313], [3.777, 0.727, -2.313], [2.518, 2.907, -2.313], [2.518, 1.454, -1.799], [1.259, 3.634, -1.799], [0.0, 1.454, -1.799], [-1.259, 3.634, -1.799], [2.518, 1.454, -0.257], [1.259, 3.634, -0.257], [0.0, 1.454, -0.257], [-1.259, 3.634, -0.257], [-1.259, 2.18, 0.257], [-2.518, 4.361, 0.257], [1.259, 2.18, 0.257], [0.0, 4.361, 0.257], [-1.259, 2.18, 1.799], [-2.518, 4.361, 1.799], [1.259, 2.18, 1.799], [0.0, 4.361, 1.799], [0.0, 2.907, 2.313], [1.259, 0.727, 2.313], [2.518, 2.907, 2.313], [3.777, 0.727, 2.313], [-0.001, 2.915, 3.85], [1.256, 0.726, 3.865], [2.517, 2.91, 3.86], [3.775, 0.732, 3.862], [2.516, 1.455, 4.371], [-1.26, 3.632, 4.374], [-0.002, 1.462, 4.372], [1.257, 3.639, 4.373], [-1.258, 3.631, 5.915], [2.516, 1.456, 5.92], [1.257, 3.642, 5.918], [0.004, 1.46, 5.919], [-0.005, 4.359, 6.424], [1.263, 2.192, 6.416], [-1.256, 2.183, 6.417], [2.518, 4.365, 6.416], [2.513, 4.372, 8.015], [1.269, 2.191, 8.014], [3.773, 2.179, 8.016], [-0.006, 4.361, 8.025], [1.254, 0.732, 8.456], [-0.002, 2.903, 8.451], [3.769, 0.724, 8.469], [2.527, 2.921, 8.471], [0.623, 1.791, 10.594], [3.15, 0.349, 10.687], [-1.888, 3.258, 10.7], [-0.218, 3.237, 13.386], [-0.221, 0.337, 13.6], [2.294, 1.788, 13.512], [0.603, 1.796, 16.56], [-1.91, 3.245, 16.558], [3.12, 0.336, 16.545], [-0.242, 3.236, 19.623], [-0.242, 0.331, 19.561], [2.274, 1.785, 19.54], [0.606, 1.795, 22.726], [-1.921, 3.246, 22.607], [3.115, 0.344, 22.564]]}, "structure_relaxed_in_r2scan": {"lattice_angstrom": [[5.035, 0.0, 0.0], [-2.518, 4.361, 0.0], [1.014, 1.839, 38.216]], "species": ["Cd", "Cd", "Cd", "C", "C", "C", "C", "C", "C", "C", "C", "C", "C", "C", "C", "C", "C", "C", "C", "C", "C", "C", "C", "C", "C", "C", "C", "C", "C", "C", "C", "C", "C", "C", "C", "C", "C", "C", "C", "C", "C", "C", "C", "C", "C", "C", "C", "C", "C", "C", "C", "C", "C", "C", "C", "C", "C", "C", "C", "C", "C", "C", "C", "C", "C", "C", "C", "C", "C", "C", "C", "C", "C", "C", "C", "C", "C", "C", "C", "C", "C", "C", "C", "Cd", "Cd", "Cd", "Cd", "Cd", "Cd", "Cd", "Cd", "Cd", "Cd", "Cd", "Cd", "Cd", "Cd", "Cd"], "cartesian_positions_angstrom": [[1.27, 2.875, -12.792], [3.784, 1.446, -12.778], [-1.25, 4.343, -12.648], [3.773, 2.173, -10.505], [1.256, 2.198, -10.507], [2.506, 0.003, -10.49], [0.009, 0.001, -10.5], [2.52, 2.91, -10.07], [3.776, 0.719, -10.069], [-0.008, 2.909, -10.075], [1.256, 0.745, -10.055], [2.517, 2.904, -8.477], [3.77, 0.718, -8.473], [-0.012, 2.905, -8.476], [1.255, 0.732, -8.472], [-0.006, 1.452, -7.973], [2.513, 1.452, -7.969], [1.254, 3.627, -7.975], [-1.266, 3.636, -7.97], [-0.004, 1.453, -6.424], [-1.259, 3.633, -6.419], [1.256, 3.633, -6.424], [2.52, 1.451, -6.421], [3.775, 2.179, -5.907], [-0.001, 4.36, -5.908], [1.258, 2.178, -5.916], [2.516, 4.36, -5.913], [1.261, 2.181, -4.373], [-1.256, 2.181, -4.363], [5.038, 0.002, -4.369], [0.001, 4.361, -4.365], [1.26, 0.73, -3.854], [0.005, 2.907, -3.854], [3.779, 0.726, -3.854], [2.518, 2.909, -3.855], [1.259, 0.727, -2.313], [0.0, 2.907, -2.313], [3.777, 0.727, -2.313], [2.518, 2.907, -2.313], [2.518, 1.454, -1.799], [1.259, 3.634, -1.799], [0.0, 1.454, -1.799], [-1.259, 3.634, -1.799], [2.518, 1.454, -0.257], [1.259, 3.634, -0.257], [0.0, 1.454, -0.257], [-1.259, 3.634, -0.257], [-1.259, 2.18, 0.257], [-2.518, 4.361, 0.257], [1.259, 2.18, 0.257], [0.0, 4.361, 0.257], [-1.259, 2.18, 1.799], [-2.518, 4.361, 1.799], [1.259, 2.18, 1.799], [0.0, 4.361, 1.799], [0.0, 2.907, 2.313], [1.259, 0.727, 2.313], [2.518, 2.907, 2.313], [3.777, 0.727, 2.313], [-0.002, 2.906, 3.858], [1.257, 0.726, 3.855], [2.514, 2.905, 3.855], [3.774, 0.726, 3.853], [2.517, 1.452, 4.366], [-1.264, 3.633, 4.368], [-0.002, 1.452, 4.367], [1.257, 3.635, 4.367], [-1.262, 3.631, 5.921], [2.518, 1.447, 5.914], [1.255, 3.633, 5.917], [0.0, 1.453, 5.918], [-0.007, 4.355, 6.423], [1.265, 2.18, 6.413], [-1.261, 2.174, 6.42], [2.513, 4.362, 6.42], [2.517, 4.358, 8.022], [1.275, 2.182, 7.994], [3.781, 2.171, 8.013], [-0.005, 4.35, 8.019], [1.255, 0.73, 8.438], [0.008, 2.891, 8.443], [3.772, 0.718, 8.451], [2.533, 2.907, 8.453], [0.62, 1.789, 10.59], [3.147, 0.336, 10.728], [-1.912, 3.229, 10.739], [-0.176, 3.255, 13.349], [-0.179, 0.358, 13.728], [2.334, 1.81, 13.539], [0.609, 1.771, 16.539], [-1.899, 3.216, 16.566], [3.122, 0.308, 16.508], [-0.211, 3.239, 19.712], [-0.212, 0.339, 19.593], [2.302, 1.794, 19.583], [0.6, 1.754, 22.797], [-1.927, 3.204, 22.564], [3.11, 0.304, 22.516]]}}], "run_times": ["structure search with the learned potential PET-MAD (98 atoms): 553 s on 16 vCPUs (AMD EPYC).", "r²SCAN relaxation in our DFT code (98 atoms): 412 s on 16 vCPUs (Intel Xeon).", "r²SCAN single point in our DFT code (98 atoms): 112 s on 16 vCPUs (AMD EPYC)."]}